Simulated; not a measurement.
{"formula": "BaAuSb", "space_group": "I4_1md", "property": "band gap", "method": {"name": "HSE06, without phonons or spin–orbit coupling, but for the values that name the coupling", "program": "dft", "known_error": "In our tests HSE06 closed several narrow gaps, of up to 0.3 eV, and an optical one of 0.75 eV. A zero can also be false where the real crystal has a lower symmetry."}, "caution": "The crystal's structure or ground state is in some doubt; see the notes after the results.", "values": {"band_gap_eV": 0.0, "band_gap_with_spin_orbit_eV": 0.0}, "structure": {"cell": {"a": 4.732, "c": 16.462}, "sites": [["Ba", "4a", 0, 0, 0], ["Au", "4a", 0, 0, 0.4159], ["Sb", "4a", 0, 0, 0.5832]], "relaxed_in": "r²SCAN+rVV10", "starting_structure": "a calculated one from the Alexandria database"}, "ground_state": {"method": "r²SCAN+rVV10", "program": "dft", "energy_above_hull_meV_per_atom": 47, "band_gap_eV": 0.0, "band_gap_with_spin_orbit_eV": 0.0, "magnetic_order": "none"}, "notes_on_the_results": {"notes": ["The valence and conduction bands overlap, by at least 0.09 eV.", "When HSE06 is made self-consistent with spin–orbit coupling, any gap is still under 0.05 eV.", "The remaining notes are on the crystal's structure and ground state.", "The crystal lies 47 meV per atom above another structure of this formula, a measured one (COD 2200818) in space group P6_3/mmc.", "The ground state's bands, in r²SCAN+rVV10, touch or overlap only slightly, and that functional can close a real gap."]}, "run_times": {"this_property": ["HSE06 single point with band energies (6 atoms, 147 k-points, bands at 7 k-points): 43 s on 16 vCPUs (Intel Xeon).", "HSE06+SOC single point with band energies (6 atoms, 147 k-points, bands at 1 k-point): 4.0 min on 32 vCPUs (Intel Xeon).", "Together these used 2.3 vCPU-hours."]}}